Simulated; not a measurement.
{"formula": "Ca2PtGa7", "space_group": "P-4m2", "property": "electric field gradients and quadrupole couplings", "method": {"name": "r²SCAN", "program": "dft", "known_error": "These runs use's own PAW data, which differ from the ground state's."}, "notes": ["The gradients are for atoms at rest. Vzz is the tensor's principal value of largest size. A coupling is the size of eQVzz/h, for the isotope's tabulated quadrupole moment Q (Stone, IAEA, INDC(NDS)-0833, 2021). A site's number counts its element's sites in the structure's order.", "Spin–orbit coupling is left out, which can move the gradients at and beside Pt. In our tests it moved some heavy elements' by next to nothing, and Bi's in Bi₂Se₃ by over half.", "We haven't compared a gradient at Pt with measurement, so the known error doesn't cover it."], "caution": "Some of these results are doubtful; see the notes after them.", "values": {"sites": {"Ca": {"Vzz_1e21_V_per_m2": -0.74, "asymmetry": 0.46, "isotope": "43Ca", "quadrupole_coupling_size_MHz": 0.732, "highest_NQR_line_MHz": 0.154}, "Pt": {"Vzz_1e21_V_per_m2": -12.2, "asymmetry": 0.0, "Vzz_axis": "along c"}, "Ga1": {"Vzz_1e21_V_per_m2": -4.59, "asymmetry": 0.0, "isotope": "69Ga", "quadrupole_coupling_size_MHz": 19.0, "highest_NQR_line_MHz": 9.49}, "Ga2": {"Vzz_1e21_V_per_m2": -4.66, "asymmetry": 0.0, "isotope": "69Ga", "quadrupole_coupling_size_MHz": 19.3, "highest_NQR_line_MHz": 9.64}, "Ga3": {"Vzz_1e21_V_per_m2": -4.94, "asymmetry": 0.0, "isotope": "69Ga", "quadrupole_coupling_size_MHz": 20.4, "highest_NQR_line_MHz": 10.2}, "Ga4": {"Vzz_1e21_V_per_m2": -3.55, "asymmetry": 0.07, "isotope": "69Ga", "quadrupole_coupling_size_MHz": 14.7, "highest_NQR_line_MHz": 7.34}, "Ga5": {"Vzz_1e21_V_per_m2": 2.87, "asymmetry": 0.8, "isotope": "69Ga", "quadrupole_coupling_size_MHz": 11.9, "highest_NQR_line_MHz": 6.54}}}, "structure": {"cell": {"a": 4.201, "c": 10.895}, "sites": [["Ca", "2g", 0, 0.5, 0.2391], ["Pt", "1a", 0, 0, 0], ["Ga", "1b", 0.5, 0.5, 0], ["Ga", "1c", 0.5, 0.5, 0.5], ["Ga", "1d", 0, 0, 0.5], ["Ga", "2g", 0, 0.5, 0.6403], ["Ga", "2g", 0, 0.5, 0.8675]], "relaxed_in": "r²SCAN", "starting_structure": "a calculated one from the Alexandria database"}, "ground_state": {"method": "r²SCAN", "program": "dft", "energy_above_hull_meV_per_atom": 39, "magnetic_order": "none"}, "notes_on_the_results": {"notes": ["By Löwdin's projections in the DFT code, Pt's d orbitals hold 9.04 electrons, and dxy + dx²−y² − (dxz + dyz)/2 − dz² is +0.04, with z along the axis of Vzz. These counts move charge from anions to cations, so they compare only between sites with like neighbours, and to about 0.03 electron. A positive imbalance makes Vzz more positive, but uneven p orbitals, which aren't counted, often outweigh it.", "The gradient at Pt is what is left of large parts that cancel.", "At Ca, Ga1, Ga2, Ga3, Ga4 and Ga5, a coarser mesh of k-points may change the gradient by up to a quarter, or by 0.04 × 10²¹ V/m² where it is small.", "Where the asymmetry is near 1, Vzz's sign and axis say little."]}, "run_times": {"this_property": ["r²SCAN single point with electric field gradients (10 atoms, 1,960 k-points): 74 s on 4 vCPUs (Intel Xeon).", "r²SCAN single point with electric field gradients on a coarser k-mesh as a check (10 atoms, 968 k-points): 37 s on 4 vCPUs (Intel Xeon).", "r²SCAN single point (10 atoms, 432 k-points): 44 s on 4 vCPUs (Intel Xeon).", "Together these used 10 vCPU-minutes."]}}